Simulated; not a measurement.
{"formula": "Ni6Ga3Al", "space_group": "P2_1/m", "property": "plasma frequency and Fermi velocity", "method": {"name": "r²SCAN", "program": "The DFT code and BoltzTraP2 26.3.1", "known_error": "In our tests on 28 metals, its plasma frequencies missed the measured ones by 13% in the median and were mostly too high, most of all in the magnets Fe and FeSn, at 1.7 and 2.6 times the measured."}, "notes": ["BoltzTraP2 interpolated the bands from 5056 irreducible k-points. The sums over the Fermi surface are at 300 K, without spin–orbit coupling. The plasma frequency is Drude's, unscreened. All electrons are taken to have one mean free path λ, which isn't calculated. Correlations that make electrons heavier are left out."], "values": {"plasma_frequency_eV": 4.46, "rms_fermi_velocity_1e5_m_per_s": 3.77, "resistivity_times_mean_free_path_1e-16_ohm_m2": 10.4, "lowest_plasma_frequency_eV": 3.62, "highest_plasma_frequency_eV": 5.42, "resistivity_times_mean_free_path_along_best_axis_1e-16_ohm_m2": 7.51, "resistivity_times_mean_free_path_along_worst_axis_1e-16_ohm_m2": 13.9}, "structure": {"cell": {"a": 6.818, "b": 4.117, "c": 8.797, "beta": 110.53}, "sites": [["Ni", "2e", 0.0445, 0.25, 0.419], ["Ni", "2e", 0.2466, 0.25, 0.0068], ["Ni", "2e", 0.349, 0.25, 0.3122], ["Ni", "2e", 0.4337, 0.25, 0.619], ["Ni", "2e", 0.6491, 0.25, 0.2075], ["Ni", "2e", 0.8392, 0.25, 0.8159], ["Ga", "2e", 0.1381, 0.25, 0.7099], ["Ga", "2e", 0.722, 0.25, 0.5149], ["Ga", "2e", 0.9639, 0.25, 0.1191], ["Al", "2e", 0.5479, 0.25, 0.908]], "relaxed_in": "r²SCAN", "starting_structure": "a calculated one from the Alexandria database"}, "ground_state": {"method": "r²SCAN", "program": "dft", "energy_above_hull_meV_per_atom": 49, "magnetic_order": "none"}, "notes_on_the_results": {"notes": ["The plasma frequency is 5.42 eV along b, 4.13 at 2° from c and 3.62 at 2° from the normal to the bc plane, with a root mean square of 4.46. On their own k-mesh, these sums have 0.62 states per eV and atom at the Fermi level.", "The resistivity times λ is 7.51 × 10⁻¹⁶ Ω m² along b, 12.1 along c and 13.9 normal to the bc plane, with a harmonic mean of 10.4."]}, "run_times": {"this_property": ["r²SCAN single point with band energies, 20 runs (20 atoms, 192 k-points): from 11 s (bands at 95 k-points) to 1.9 min (bands at 562 k-points) on 16 vCPUs, summing to 16 min.", "BoltzTraP2, band interpolation and Boltzmann transport, 4 runs (20 atoms, 14 bands): from 4 s (95 irreducible k-points) to 19 s (1,826 irreducible k-points) on 4 vCPUs (AMD EPYC), summing to 37 s.", "BoltzTraP2, band interpolation and Boltzmann transport (20 atoms, 14 bands, 5,056 irreducible k-points): 67 s on 32 vCPUs (AMD EPYC).", "Together these used 4.8 vCPU-hours."]}}